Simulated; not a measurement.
{"formula": "BiMnSe2Cl", "space_group": "C2/m", "property": "magnetic ground state among collinear orders", "method": {"name": "r²SCAN+rVV10", "program": "dft", "known_error": "On insulators without a U in our tests, it told rightly whether a magnet has a net moment or is an antiferromagnet in 124 of 135, missed measured ordered moments by 0.4 μB on average, and gave an order to 9 of 22 that really have none. Its competing phases and elements may have used any of our builds. Put on one zero, their energies agreed within 0.13 meV per atom in nine of ten, but about one magnetic run in fifty ended in another state."}, "notes": ["The moments are spins alone, and a site's is that within a sphere whose radius is about 0.4 of its atom's shortest bond.", "A label such as Mn1 counts that element's sites, in the structure's order.", "The values with spin–orbit coupling rest on a further run, with no atom moved and the spins started along c. All the others leave it out.", "Without spin–orbit coupling, the gap in r²SCAN+rVV10 of a compound of Pb, Bi or Po can be far wider than the real one, as it is in PbTe and Bi₂Te₃.", "With spin–orbit coupling a gap in r²SCAN+rVV10 is usually too narrow, so it needn't be nearer the real one than the gap without."], "caution": "Some of these results are doubtful; see the notes after them.", "structure": {"cell": {"a": 12.859, "b": 3.967, "c": 9.713, "beta": 92.49}, "sites": [["Bi", "4i", 0.2756, 0, 0.2943], ["Mn", "2a", 0, 0, 0], ["Mn", "2c", 0, 0, 0.5], ["Se", "4i", 0.0762, 0, 0.7532], ["Se", "4i", 0.365, 0, 0.5549], ["Cl", "4i", 0.3762, 0, 0.9312]], "relaxed_in": "r²SCAN+rVV10", "starting_structure": "a calculated one, made by putting other elements into a structure from the Materials Project or the Crystallography Open Database and relaxing it with the learned potential PET-OMat"}, "values": {"magnetic_order": "antiferromagnetic", "kind_of_order_is_decided_in_this_method": true, "net_moment_μB_per_formula_unit": 0.0, "site_moments_μB": {"Mn1": [4.43, -4.43], "Mn2": [4.31, -4.31]}, "with_spin_orbit": {"sizes_of_spin_moments_μB": {"Mn": {"from": 4.29, "to": 4.43}}}, "without_it_on_the_same_k_points": {"sizes_of_spin_moments_μB": {"Mn": {"from": 4.31, "to": 4.43}}}, "list_of_orders": [{"order": "spins opposed in none of the Mn1–Mn1 pairs at 3.96 Å, none of the Mn2–Mn2 pairs at 3.96 Å, all of the Mn1–Mn2 pairs at 4.88 Å and none of the Mn1–Mn1 pairs at 6.74 Å", "energy_meV_per_magnetic_atom": -30}, {"order": "the ground state's order (spins opposed in all of the Mn1–Mn1 pairs at 3.96 Å, all of the Mn2–Mn2 pairs at 3.96 Å, all of the Mn1–Mn2 pairs at 4.88 Å and half of the Mn1–Mn1 pairs at 6.74 Å)", "energy_meV_per_magnetic_atom": -30}, {"order": "spins opposed in none of the Mn1–Mn1 pairs at 3.96 Å, none of the Mn2–Mn2 pairs at 3.96 Å, all of the Mn1–Mn2 pairs at 4.88 Å and all of the Mn1–Mn1 pairs at 6.74 Å", "energy_meV_per_magnetic_atom": -23}, {"order": "parallel spins", "energy_meV_per_magnetic_atom": 0}]}, "ground_state": {"method": "r²SCAN+rVV10", "program": "dft", "energy_above_hull_meV_per_atom": 15}, "notes_on_the_results": {"notes": ["By their coarse meshes of k-points, the list's energies can be several meV off.", "Spins are opposed in all of the Mn1–Mn1 pairs at 3.97 Å and in all of the Mn2–Mn2 pairs at 3.97 Å.", "This is the lowest state found from 12 collinear starts. The list's distances and energies, per Mn, are from rougher runs with fewer k-points, on the structure relaxed from parallel spins. With the two compared states relaxed and with the full k-points, this state lies 26 meV per Mn below parallel spins. The order that is lowest in the list ends 4.3 meV per Mn above this one. The list leaves out further states, from −20 up.", "The ground state's band edges weren't searched for again with spin–orbit coupling, so its gap with that may be too wide."]}}